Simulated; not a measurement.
{"formula": "BaCaAsF", "space_group": "P4/nmm", "property": "orbital make-up of the electronic states", "method": {"name": "r²SCAN+rVV10, with Löwdin's projections of the states", "program": "our DFT code", "known_error": "In our tests on 61 crystals, our DFT code and VASP agreed within 0.05 eV on a centre and 1 point on a share nine times in ten, but another choice of orbitals often changes a share by 10 to 60% of itself, and typically moves a centre by 0.1 eV, or by 0.3 for an early metal's d and 0.7 for a metal's p."}, "notes": ["Our DFT code projects the states on free atoms' orbitals, made orthogonal by Löwdin's method, and our own script averages over energy, so counts and shares are approximate.", "A shell's centre is the mean energy of the middle 80% of its filled states, over all its element's atoms, and its marks are the means around their 10% and 90% points. Its count includes its share of the bonds, so a formally empty shell has one too.", "What a shell has below the lowest energy that is counted, as in the 2s bands of N, O and F, is left out, so its count can be short.", "Energies are from the valence-band top, and states are counted down to −12 eV, or −17 for Ba 5p and As 4s. A shell may have gaps between its marks, so its centre is a mean and needn't be a level. Weight in a distant band can pull a mark far out, and the centre too.", "The shares of the highest filled and the lowest empty state are means over any states that are degenerate with them. Those within 0.3 eV can differ, since a flatter band nearby can outweigh that state.", "The rest of the states lies in shells that aren't named, such as most elements' outer s, or in no orbital, as between the atoms. Most metals' empty p shells aren't projected on, so their neighbours' counts and shares take in part of that weight.", "The empty d shells of Ba and Ca are projected on for the shares, and not for the counts.", "The d shells of Ba and Ca are wide enough to take in part of the neighbours' states, so their weight in the filled states can be too high.", "These states are calculated without spin–orbit coupling, which would split Ba 5p.", "The remaining notes are on the crystal's structure and ground state.", "The gap in r²SCAN+rVV10 is typically 20 to 30% too narrow, by our tests."], "structure": {"origin_choice": 2, "cell": {"a": 4.746, "c": 9.325}, "sites": [["Ba", "2c", 0.25, 0.25, 0.3706], ["Ca", "2a", 0.75, 0.25, 0], ["As", "2c", 0.25, 0.25, 0.8191], ["F", "2b", 0.75, 0.25, 0.5]], "relaxed_in": "r²SCAN+rVV10", "starting_structure": "a calculated one from the Alexandria database"}, "values": {"filled_shells": {"Ba 5p": {"electrons_per_atom": 6.0, "centre_eV": -12.66, "lower_mark_eV": -12.9, "upper_mark_eV": -12.2}, "As 4s": {"electrons_per_atom": 1.8, "centre_eV": -8.74, "lower_mark_eV": -8.9, "upper_mark_eV": -8.4}, "As 4p": {"electrons_per_atom": 4.9, "centre_eV": -0.6, "lower_mark_eV": -1.5, "upper_mark_eV": -0.2}, "F 2p": {"electrons_per_atom": 5.7, "centre_eV": -4.99, "lower_mark_eV": -5.2, "upper_mark_eV": -4.7}}, "shares_within_0.3_eV_of_the_valence_band_top_percent": {"As 4p": 77, "Ca 3d": 11, "Ba 5d": 8, "F 2p": 1, "the rest": 3}, "shares_within_0.3_eV_of_the_conduction_band_bottom_percent": {"Ca 3d": 51, "Ba 5d": 26, "As 4p": 2, "F 2p": 1, "As 4s": 1, "the rest": 19}, "shares_of_the_highest_filled_state_percent": {"As 4p": 86, "Ba 5d": 7, "Ca 3d": 3, "F 2p": 1, "the rest": 4}, "shares_of_the_lowest_empty_state_percent": {"Ca 3d": 47, "Ba 5d": 29, "F 2p": 2, "As 4s": 1, "the rest": 22}}, "ground_state": {"method": "r²SCAN+rVV10", "program": "our DFT code", "energy_above_hull_meV_per_atom": 70, "magnetic_order": "none"}, "notes_on_the_results": {"notes": ["The highest energy at which Ba 5p holds most of the states is −12.44 eV, and the next band begins 3.30 eV above that."]}, "run_times": {"this_property": ["Our DFT code, r²SCAN+rVV10 single point with density of states, 2 runs (8 atoms, 108 k-points, 864-point k-mesh for the density of states): 12 to 15 s each on 16 vCPUs (AMD EPYC).", "Of these, the runs added for the analysis of the shells (methods run: r²SCAN+rVV10) used 3.2 vCPU-minutes.", "Of these, the runs added for the analysis of the band edges (methods run: r²SCAN+rVV10) used 4.0 vCPU-minutes.", "A calculation may also rest on runs that weren't added for it."]}}